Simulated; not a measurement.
{"property": "migration barrier of a dopant or an impurity", "host": "GaAs", "host_structure": "zinc-blende", "guest": "Ar", "defect": "interstitial Ar", "charge": 0, "unpaired_electrons": 0, "choice_of_charge": "Only this charge was tried. It needn't be the stable one at a given Fermi level.", "definition": "The highest point of the lowest path that was found on which the guest can travel without end in at least one direction, counted from the defect's lowest form (a form is a relaxed local minimum), at a fixed charge and spin. As for diffusion in equilibrium, the path needn't pass through that form, though a guest that starts there has to get out of it first. The guest may take a host atom's site while that atom stays beside it (within 3.3 Å for the lowest form, unless the path has a lower one, and about 4.7 Å on the way, or 0.3 Å more in the larger cell). It leaves out the energy to form the defect, and any trapping at others.", "method": "Plane-wave PAW DFT in our DFT code, on the host's r²SCAN lattice, with the supercell fixed and all atoms free. Forms were relaxed from many starts and joined by climbing-image elastic bands, in r²SCAN at 420 eV, in 64 sites with 2×2×2 k-points. The search then went on from its low forms and hops in 216 sites with one mean-value k-point. In all it took 59 relaxations and 39 bands in r²SCAN. r²SCAN's barrier is from single points on the deciding structures, at 520 eV with 2×2×2 k-points. HSE06's adds to each of those the change from r²SCAN to HSE06 in the 64-site cell, where both relaxed the forms and the bands. HSE06 had no search of its own. The barrier has no spin polarisation. Single points at 420 eV, with the searches' k-points, then tested the lowest form and the highest saddle against r²SCAN's triplet and, if that lay under 2.5 eV above, against a start with opposite spins. Warnings about magnetism can come from those. There is no zero-point, thermal, spin–orbit or added dispersion term.", "known_errors": "Against measured barriers of interstitials, r²SCAN missed 13 in covalent semiconductors, mostly silicon, by 0.11 eV on average (at worst 0.75 too low); 5 of H, Li and He in TiO₂, SnO₂ and In₂O₃ by 0.42 eV on average (at worst 1.15 too low); and 10 loosely measured ones, most in nitrides, by 0.43 eV on average (at worst 1.15 too low). HSE06 did about as well. None was of a halogen or in HfO₂, ZrO₂ or Al₂O₃, and a measured barrier can include trapping or be along a harder direction. The search can miss a lower form or path. A second one, with other random starts and twice the effort, moved 3 of 97 barriers by over 0.1 eV. VASP, on the same structures, came within 0.02 eV of 18 r²SCAN barriers of closed-shell defects in hosts with a gap, on average, and 0.11 at worst.", "migration_barrier_eV": {"r2SCAN": 1.03, "HSE06": 1.07}, "r2SCAN_barrier_is_for_travel": "in all three dimensions", "directions": {"about": "These are r²SCAN's as relaxed, and those by extent count from form A. Directions and planes are in the conventional cell, and stand for their equivalents, which together may span more dimensions than one path does. All but the lowest had a lighter search, and so are upper bounds.", "r2SCAN_barriers_by_extent_of_travel_eV": {"in all three dimensions": 1.03}}, "path": {"about": "Structures and energies here are r²SCAN's as relaxed, before the final single points, and energies count from form A. A letter stands for all of a form's copies by symmetry, and a hop may be taken either way. Up to five of the lowest forms are listed, with those on the path. Other atoms than those named may lie well off their sites.", "forms": {"A": {"r2SCAN_energy_eV": 0.0, "is": "Ar between the sites. Nearest to the guest are 4 Ga at 2.64 to 2.65 Å and 6 As at 2.94 Å."}, "B": {"r2SCAN_energy_eV": 0.55, "is": "Ar between the sites. Nearest to the guest are 4 As at 2.69 Å and 6 Ga at 2.91 to 2.92 Å."}, "C": {"r2SCAN_energy_eV": 0.74, "is": "Ar between the sites, with a displaced As atom 2.8 Å from it. Nearest to the guest are 1 Ga at 2.41 Å, 1 As at 2.84 Å and 1 Ga at 2.91 Å."}}, "hops": [{"hop": 1, "between": ["A", "C"], "largest_moves": "Ar by 1.7 Å, As by 1.5 Å and Ga by 1.0 Å", "r2SCAN_energies_along_it_eV": [0.0, 0.44, 1.03, 0.89, 0.78, 0.75], "is_the_highest": true}, {"hop": 2, "between": ["C", "C"], "largest_moves": "Ar by 1.1 Å", "r2SCAN_energies_along_it_eV": [0.73, 0.75, 0.75, 0.75, 0.73]}], "a_sequence_of_hops_that_repeats": [1, 2, 1], "at_the_highest_saddle": "Nearest to the guest are 2 Ga at 2.55 to 2.71 Å, 2 Ga at 2.91 Å and 5 As at 2.92 to 3.10 Å."}, "r2SCAN_as_relaxed_by_sites_in_the_supercell_eV": {"64": 1.1, "216": 1.03, "64, for the larger cell's form and saddle": 1.1}, "structures": {"about": "The cells are the host's r²SCAN ones. The atoms are those within 4.5 Å of the guest, in Å from it, as r²SCAN relaxed them. The saddle needn't lie beside the lowest form.", "space_group": "F-43m (216)", "conventional_cell_ang": [[5.667, 0.0, 0.0], [0.0, 5.667, 0.0], [0.0, 0.0, 5.667]], "supercell_ang": [[0.0, 0.0, 17.001], [17.001, 0.0, 0.0], [0.0, 17.001, 0.0]], "lowest_form": ["Ar 0.00 0.00 0.00", "Ga 1.53 1.52 -1.52", "Ga -1.53 1.52 1.53", "Ga -1.53 -1.53 -1.52", "Ga 1.53 -1.53 1.53", "As 0.00 2.94 0.00", "As 0.00 0.00 -2.94", "As 2.94 0.00 0.00", "As -2.94 0.00 0.00", "As 0.00 0.00 2.94", "As 0.00 -2.94 0.00"], "highest_saddle": ["Ar 0.00 0.00 0.00", "Ga 0.36 1.78 -1.79", "Ga 0.97 -1.79 1.79", "Ga -2.05 1.29 1.62", "Ga -2.05 -1.62 -1.29", "As 2.78 -0.64 0.64", "As -0.74 2.89 0.14", "As -0.74 -0.14 -2.89", "As -0.57 -0.20 3.04", "As -0.57 -3.04 0.20", "As -3.43 -0.16 0.16", "Ga 3.72 -1.65 -1.25", "Ga 3.72 1.25 1.65", "Ga 0.84 4.13 1.57", "Ga 0.84 -1.57 -4.13"]}, "warnings_in_any_run_including_those_set_aside": {"cutoff_below_recommended": "The cutoff of 420 eV is below the recommended 510 eV.", "neb_end_point": "The last end point has a residual force of 0.0666 eV/Å, so the barrier from this end point is underestimated.", "lost_moment": "An atom or the cell lost its initial magnetic moment."}, "run_times": ["a first look at one charge, with several r²SCAN relaxations side by side, in our DFT code (65 atoms): 583 s on 16 vCPUs (AMD EPYC).", "a stretch of the search, which is many r²SCAN relaxations and elastic bands, in our DFT code, 3 runs (65 atoms): 3,877 to 6,276 s each on 16 vCPUs (AMD EPYC).", "r²SCAN single point, in our DFT code, 2 runs (65 atoms): 63 to 74 s each on 16 vCPUs (AMD EPYC).", "a stretch of the search, which is many r²SCAN relaxations and elastic bands, in our DFT code, 2 runs (217 atoms): 969 to 3,667 s each on 32 vCPUs (AMD EPYC).", "r²SCAN single point, at the higher cutoff and on the finer mesh, in our DFT code, 2 runs (217 atoms): 502 to 671 s each on 16 vCPUs (AMD EPYC).", "relaxations in r²SCAN and then in HSE06, in our DFT code (65 atoms): 525 s on 16 vCPUs (AMD EPYC).", "elastic bands in r²SCAN and then in HSE06, with their ends' relaxations, in our DFT code (65 atoms): 1,557 s on 16 vCPUs (AMD EPYC).", "HSE06 single point, in our DFT code (65 atoms): 391 s on 16 vCPUs (AMD EPYC).", "r²SCAN single points that test a closed shell against spin-polarised states, in our DFT code (217 atoms): 852 s on 32 vCPUs (AMD EPYC).", "r²SCAN and HSE06 single points that test a closed shell against spin-polarised states, in our DFT code, 2 runs (65 atoms): 2,040 to 2,178 s each on 16 vCPUs (AMD EPYC)."]}